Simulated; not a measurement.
{"formula": "RbSn2Br5", "space_group": "I4/mcm", "property": "the gap and the moments in a hybrid functional", "method": {"name": "a hybrid functional, starting from the crystal as relaxed in r²SCAN+rVV10", "program": "dft", "settings": {"hybrid": "PBE0"}, "run_in": "PBE0", "as_run": ["The DFT code calculated the crystal as relaxed in r²SCAN+rVV10, with no atom moved, in PBE0, which has 25% exact exchange at every range, with the rest of exchange and correlation from PBE."], "in_general": "Bands and any moments are made self-consistent in the hybrid from the ground state's magnetic order, with atoms held and without spin–orbit coupling. The less a crystal screens, the more exact exchange it needs. In our tests against 125 nonmagnetic solids' measured gaps, HSE06 was mostly nearer where PBE0 gave under 5 eV, which averaged 0.5 too wide. PBE0 was nearer above. Beyond 6.5 eV both fell short. The DFT code gives the levels and the moments, and our own scripts find the band edges among them."}, "notes": ["The DFT code calculated the crystal as relaxed in r²SCAN+rVV10, with no atom moved, in PBE0, which has 25% exact exchange at every range, with the rest of exchange and correlation from PBE."], "structure": {"cell": {"a": 8.355, "c": 14.604}, "sites": [["Rb", "4a", 0, 0, 0.25], ["Sn", "8h", 0.1777, 0.6777, 0], ["Br", "4c", 0, 0, 0], ["Br", "16l", 0.1605, 0.6605, 0.364]], "relaxed_in": "r²SCAN+rVV10", "starting_structure": "a calculated one from the Materials Project"}, "values": {"band_gap_by_PBE0_in_eV": 3.69}, "notes_on_the_results": {"notes": ["Band gap (PBE0): 3.69 eV, indirect, from a point near k = (0.3, 0.3, 1) to the zone-boundary point k = (0, 0, 1). The least direct gap is 3.93 eV, at a point near k = (0.04, 0.03, 0.98). r²SCAN+rVV10's own gap is 2.54 eV, and its least direct gap is 2.77 eV. Here k is in the reciprocal axes of the conventional cell."]}, "run_times": {"this_calculation": ["PBE0 single point with band energies (16 atoms, 16 k-points, bands at 4 k-points): 26 s on 16 vCPUs (AMD EPYC)."]}}